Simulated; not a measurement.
{"formula": "Y2MgSn9", "space_group": "P4/mmm", "property": "orbital make-up of the electronic states", "method": {"name": "r²SCAN, with Löwdin's projections of the states", "program": "our DFT code", "known_error": "In our tests on 61 crystals, our DFT code and VASP agreed within 0.05 eV on a centre and 1 point on a share nine times in ten, but another choice of orbitals often changes a share by 10 to 60% of itself, and typically moves a centre by 0.1 eV, or by 0.3 for an early metal's d and 0.7 for a metal's p."}, "notes": ["Our DFT code projects the states on free atoms' orbitals, made orthogonal by Löwdin's method, and our own script averages over energy, so counts and shares are approximate.", "A shell's centre is the mean energy of the middle 80% of its filled states, over all its element's atoms, and its marks are the means around their 10% and 90% points. Its count includes its share of the bonds, so a formally empty shell has one too.", "Energies are from the Fermi level, and states are counted down to −17 eV. A shell may have gaps between its marks, so its centre is a mean and needn't be a level. Weight in a distant band can pull a mark far out, and the centre too.", "Densities of states are of both spins, and are converged to about 5%, except beside narrow peaks and in dips. Those at the Fermi level are averaged over about 0.1 eV, so beside a steep edge they take in its tail.", "The rest of the states lies in shells that aren't named, such as most elements' outer s, or in no orbital, as between the atoms. Most metals' empty p shells aren't projected on, so their neighbours' counts and shares take in part of that weight.", "The d shell of Y is wide enough to take in part of the neighbours' states, so its weight in the filled states and at the Fermi level can be too high.", "These states are calculated without spin–orbit coupling, which would split Sn 5p.", "The remaining notes are on the crystal's structure and ground state.", "r²SCAN puts grey tin, the reference for Sn, about 0.1 eV per atom too far below white tin, the metal (against the real difference in Mehl et al., arXiv:2010.07168). So a metal's formation energy can be about 0.1 eV too high for each Sn atom, as our fit to measured intermetallics also finds, with a wide scatter. That changes its energy above the hull only where elemental Sn is a competing phase."], "values": {"filled_shells": {"Y 4d": {"electrons_per_atom": 2.3, "centre_eV": -2.85, "lower_mark_eV": -7.5, "upper_mark_eV": -0.5}, "Sn 5s": {"electrons_per_atom": 1.6, "centre_eV": -7.01, "lower_mark_eV": -10.1, "upper_mark_eV": -2.0}, "Sn 5p": {"electrons_per_atom": 2.6, "centre_eV": -3.31, "lower_mark_eV": -8.1, "upper_mark_eV": -0.8}}, "states_at_the_fermi_level_per_eV_per_atom": 0.44, "mean_states_per_eV_per_atom_in_ranges_from_the_fermi_level": {"−1.5 to 0 eV": 0.44, "−0.3 to 0 eV": 0.43, "0 to 0.3 eV": 0.44, "0 to 1.5 eV": 0.54}, "shares_at_the_fermi_level_percent": {"Sn 5p": 58, "Y 4d": 19, "Sn 5s": 13, "the rest": 9}, "states_at_the_fermi_level_per_eV_per_atom_of_its_element": {"Y 4d": 0.51, "Sn 5s": 0.08, "Sn 5p": 0.34}}, "structure": {"cell": {"a": 4.625, "c": 14.463}, "sites": [["Y", "2g", 0, 0, 0.3405], ["Mg", "1a", 0, 0, 0], ["Sn", "1c", 0.5, 0.5, 0], ["Sn", "2e", 0, 0.5, 0.5], ["Sn", "2h", 0.5, 0.5, 0.3304], ["Sn", "4i", 0, 0.5, 0.1637]], "relaxed_in": "r²SCAN", "starting_structure": "a calculated one from the Alexandria database"}, "ground_state": {"method": "r²SCAN", "program": "our DFT code", "energy_above_hull_meV_per_atom": 116, "magnetic_order": "none"}, "notes_on_the_results": {"notes": ["Within 1.5 eV of the Fermi level the density of states, per eV and atom and averaged over about 0.1 eV, is highest (0.62) at +1.10 eV. Within 1.5 eV of the Fermi level it is lowest (0.38) at −0.40 eV."]}, "run_times": {"this_property": ["Our DFT code, r²SCAN single point with density of states (12 atoms, 192 k-points, 980-point k-mesh for the density of states): 18 s on 16 vCPUs (AMD EPYC)."]}}